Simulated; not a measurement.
{"material": "amorphous Al₀.₈Sc₀.₂O₁.₅ on InP", "family": "amorphous insulators on silicon, germanium and other cubic channels", "design": {"channel": "InP", "host": "Al", "guest": "Sc", "share": 0.2, "nitrogen": 0}, "what": "one periodic stack of amorphous Al₀.₈Sc₀.₂O₁.₅ and InP(001), with two interfaces", "formula": "Al53In48Sc13O111P40", "method": "A stack is periodic, with two abrupt interfaces on InP(001), and has no native oxide, interlayer, hydrogen or fixed charge. Both of the channel's faces end in In. The insulator has just enough extra anions to take the electrons of the faces' cut bonds. The insulator was melted and quenched between the faces by the learned potential PET-MAD, with every mass set to 25 u, under restraints that keep the channel whole, its back bonds free of anions, the anions apart and the film unpolarised. Then r²SCAN relaxed it for up to about eight steps at one k-point, with the channel's inner planes held, and lined up the two sides by the potentials at their atoms. The insulator's edges are medians over 6 cells of the glass alone, which PET-MAD quenched and r²SCAN relaxed. They are from PBE0 with 1/ε∞ of exact exchange, in one snapshot of PET-MAD's zero-point and 300 K vibrations. The channel's edges are HSE06's at r²SCAN's lattice, with the valence edge raised as spin–orbit coupling raises r²SCAN's. The code is our DFT code, but for the channel's lattice and spin–orbit shift and the glass's ε∞, which are VASP's.", "check_against_measurements": {"summary": "This method failed its check, against internal photoemission from one group on 12 channels and photoemission from seven groups on silicon. Between channels, a change in the insulator's conduction edge over the channel's valence edge was 0.68 eV off (root mean square), where 0.5 was allowed and predicting no change gives 0.70. A change of insulator was 0.69 eV off for electrons, against 0.64, and 0.87 for holes, against 0.92. Without silica, both were about twice as far off as predicting no change. Against internal photoemission, the conduction edges of insulators other than silica lay 0.5 eV too low on silicon, on average, and 0.5 eV too high on germanium. Barriers for holes were 0.7 eV too high on average, and Al₂O₃'s and HfO₂'s on silicon 0.9 to 2.3 eV too high. Nine of the alloy channels weren't compared, SiGe among them. The channel's gap, which the barrier for electrons subtracts, is unchecked, as are the density, the permittivity and the bonds.", "properties": {}}, "caveats": ["The potential feels no long-range field, and it sets where the ions near the interface end up, and so the interface's dipole. Melting eight pairs again in r²SCAN moved their mean barriers by up to 0.7 eV, and the standard errors leave that out.", "A stack has a gap if r²SCAN gives it over 0.3 eV at its one k-point. The others are averaged in, and the mean is unsound if they are the majority.", "By our own rule, a cell is partly crystallised if its cations' strongest Bragg peak is over half a perfect crystal's. Glassy ones have 0.15 to 0.4 of it, and some lie between.", "The hybrid's gaps of these glasses can miss those of real films by about 2 eV either way. Silica's is 9.9 eV against a measured 8.9 (Afanas'ev and Stesmans, 2000)."], "against_photoemission": "This very pair wasn't compared. In the check's Al₂O₃ on InP, the insulator's conduction edge over the channel's valence edge is within 0.1 eV of one group's measured value, and the barrier for holes is 1.08 eV above what follows from that group's gap of the insulator. This design may miss by another amount.", "this_stack": {"electron_barrier_ev": 2.837, "hole_barrier_ev": 2.817, "r2scan_gap_at_one_k_point_ev": 1.92}, "mean_of_all_stacks": {"electron_barrier_ev": 2.96, "hole_barrier_ev": 2.693, "percent_with_a_gap": 100.0}, "partly_crystallised": false, "strongest_bragg_peak_of_the_cations": 0.167, "mean_atom_of_the_channel_faces": {"bonds_to_insulator_anions": 2.5, "bonds_to_insulator_cations": 0.625, "bonds_along_the_face": 0.0, "share_with_under_four_bonds": 0.062}, "largest_force_left_ev_angstrom": 0.094, "quench_ps": 13.8, "structure_from_learned_potential": {"lattice_angstrom": [[11.81, 0.0, 0.0], [0.0, 11.81, 0.0], [0.0, 0.0, 32.087]], "sites_fractional": [["In", 0.0187, 0.0046, 0.4626], ["In", 0.2519, 0.2604, 0.4583], ["In", 0.0217, 0.501, 0.4698], ["In", 0.2565, 0.7554, 0.4654], ["In", 0.4895, 0.9825, 0.4555], ["In", 0.7412, 0.2522, 0.4574], ["In", 0.5156, 0.516, 0.452], ["In", 0.7595, 0.755, 0.4571], ["P", 0.1214, 0.3792, 0.4145], ["P", 0.3789, 0.1294, 0.415], ["P", 0.1323, 0.8755, 0.4156], ["P", 0.3752, 0.639, 0.4133], ["P", 0.6305, 0.3791, 0.4088], ["P", 0.877, 0.1259, 0.4189], ["P", 0.6326, 0.8772, 0.4122], ["P", 0.888, 0.6185, 0.4193], ["In", 0.9996, 0.2521, 0.3692], ["In", 0.2524, 0.0019, 0.3689], ["In", 0.0044, 0.7508, 0.3702], ["In", 0.2526, 0.5042, 0.37], ["In", 0.5001, 0.2517, 0.3671], ["In", 0.7551, 0.0061, 0.3678], ["In", 0.5021, 0.7531, 0.3671], ["In", 0.7599, 0.5075, 0.3678], ["P", 0.125, 0.125, 0.3221], ["P", 0.375, 0.375, 0.3221], ["P", 0.125, 0.625, 0.3221], ["P", 0.375, 0.875, 0.3221], ["P", 0.625, 0.125, 0.3221], ["P", 0.875, 0.375, 0.3221], ["P", 0.625, 0.625, 0.3221], ["P", 0.875, 0.875, 0.3221], ["In", 0.0, 0.0, 0.276], ["In", 0.25, 0.25, 0.276], ["In", 0.0, 0.5, 0.276], ["In", 0.25, 0.75, 0.276], ["In", 0.5, 0.0, 0.276], ["In", 0.75, 0.25, 0.276], ["In", 0.5, 0.5, 0.276], ["In", 0.75, 0.75, 0.276], ["P", 0.125, 0.375, 0.23], ["P", 0.375, 0.125, 0.23], ["P", 0.125, 0.875, 0.23], ["P", 0.375, 0.625, 0.23], ["P", 0.625, 0.375, 0.23], ["P", 0.875, 0.125, 0.23], ["P", 0.625, 0.875, 0.23], ["P", 0.875, 0.625, 0.23], ["In", 0.0, 0.25, 0.184], ["In", 0.25, 0.0, 0.184], ["In", 0.0, 0.75, 0.184], ["In", 0.25, 0.5, 0.184], ["In", 0.5, 0.25, 0.184], ["In", 0.75, 0.0, 0.184], ["In", 0.5, 0.75, 0.184], ["In", 0.75, 0.5, 0.184], ["P", 0.125, 0.125, 0.138], ["P", 0.375, 0.375, 0.138], ["P", 0.125, 0.625, 0.138], ["P", 0.375, 0.875, 0.138], ["P", 0.625, 0.125, 0.138], ["P", 0.875, 0.375, 0.138], ["P", 0.625, 0.625, 0.138], ["P", 0.875, 0.875, 0.138], ["In", 0.0061, 0.9955, 0.0898], ["In", 0.2505, 0.2518, 0.0945], ["In", 0.9911, 0.5082, 0.0947], ["In", 0.2504, 0.7544, 0.0886], ["In", 0.4998, 0.0013, 0.0931], ["In", 0.7483, 0.2539, 0.0916], ["In", 0.4991, 0.5026, 0.0896], ["In", 0.7496, 0.7502, 0.0938], ["P", 0.1177, 0.3787, 0.0537], ["P", 0.3893, 0.1427, 0.0492], ["P", 0.1292, 0.877, 0.0377], ["P", 0.3836, 0.6375, 0.04], ["P", 0.6368, 0.3908, 0.0435], ["P", 0.8732, 0.1212, 0.0468], ["P", 0.6209, 0.8701, 0.048], ["P", 0.8814, 0.6385, 0.0474], ["In", 0.9887, 0.2663, 0.0076], ["In", 0.2578, 0.0301, 0.0036], ["In", 0.0111, 0.7223, 0.9882], ["In", 0.2398, 0.5028, 0.0102], ["In", 0.5481, 0.2269, 0.003], ["In", 0.7604, 0.9739, 0.0031], ["In", 0.492, 0.7959, 0.99], ["In", 0.7386, 0.556, 0.9968], ["Al", 0.0193, 0.2184, 0.7196], ["O", 0.3598, 0.0795, 0.5403], ["O", 0.5392, 0.9467, 0.5684], ["Al", 0.4452, 0.3533, 0.6686], ["O", 0.1517, 0.8191, 0.7725], ["O", 0.9447, 0.3289, 0.9485], ["O", 0.8032, 0.9801, 0.562], ["O", 0.5503, 0.213, 0.5689], ["O", 0.2974, 0.563, 0.7014], ["O", 0.3295, 0.9972, 0.8015], ["O", 0.9359, 0.4903, 0.8071], ["O", 0.6947, 0.3233, 0.509], ["Al", 0.5994, 0.7525, 0.7399], ["O", 0.7174, 0.5633, 0.5596], ["O", 0.4563, 0.1021, 0.8817], ["O", 0.8961, 0.1662, 0.6978], ["O", 0.3797, 0.4117, 0.4683], ["O", 0.531, 0.29, 0.9423], ["Al", 0.4168, 0.1213, 0.6728], ["O", 0.8727, 0.2027, 0.6096], ["Al", 0.6688, 0.9435, 0.5405], ["Al", 0.1981, 0.2808, 0.6398], ["O", 0.3698, 0.331, 0.8838], ["O", 0.4893, 0.4384, 0.5442], ["O", 0.4611, 0.4626, 0.6352], ["O", 0.8473, 0.9388, 0.7351], ["Al", 0.6097, 0.4068, 0.9233], ["O", 0.6897, 0.1751, 0.8901], ["O", 0.9902, 0.9815, 0.8224], ["Sc", 0.4286, 0.5657, 0.5902], ["Al", 0.2307, 0.2511, 0.9482], ["Al", 0.721, 0.0726, 0.9279], ["O", 0.8477, 0.1352, 0.7841], ["O", 0.1233, 0.1785, 0.9777], ["Al", 0.8694, 0.5759, 0.6656], ["Al", 0.7956, 0.2597, 0.868], ["O", 0.7357, 0.4413, 0.9466], ["O", 0.8966, 0.7219, 0.6507], ["Al", 0.5503, 0.0392, 0.7352], ["Al", 0.8816, 0.881, 0.8352], ["O", 0.0812, 0.6157, 0.5811], ["Al", 0.412, 0.8011, 0.8761], ["Al", 0.0058, 0.1758, 0.6292], ["O", 0.5397, 0.0079, 0.6797], ["Sc", 0.2281, 0.2957, 0.845], ["Al", 0.6417, 0.6643, 0.5342], ["Al", 0.6308, 0.2255, 0.6175], ["O", 0.5204, 0.703, 0.5625], ["O", 0.3312, 0.2547, 0.6601], ["O", 0.1814, 0.4471, 0.8298], ["O", 0.8288, 0.4076, 0.8775], ["O", 0.6371, 0.6813, 0.965], ["O", 0.9362, 0.7838, 0.7987], ["Sc", 0.1983, 0.1484, 0.5434], ["Al", 0.6569, 0.9683, 0.6491], ["O", 0.4326, 0.1404, 0.7302], ["O", 0.6764, 0.1214, 0.7367], ["Al", 0.9399, 0.9421, 0.9278], ["O", 0.6021, 0.0446, 0.505], ["O", 0.7078, 0.7663, 0.7015], ["Al", 0.3979, 0.5406, 0.7466], ["O", 0.5003, 0.511, 0.9278], ["O", 0.6353, 0.7412, 0.7936], ["O", 0.1395, 0.8387, 0.631], ["O", 0.1396, 0.6194, 0.4872], ["O", 0.5724, 0.0657, 0.8018], ["O", 0.1235, 0.2248, 0.5952], ["O", 0.9759, 0.82, 0.5776], ["O", 0.1156, 0.7525, 0.9235], ["O", 0.754, 0.3023, 0.8165], ["O", 0.6596, 0.1115, 0.9767], ["Al", 0.874, 0.8585, 0.541], ["Sc", 0.0159, 0.1766, 0.9179], ["O", 0.6786, 0.3601, 0.5993], ["O", 0.8972, 0.8564, 0.9712], ["O", 0.9899, 0.0294, 0.6188], ["Al", 0.388, 0.0229, 0.9263], ["O", 0.872, 0.0743, 0.9356], ["O", 0.5635, 0.2862, 0.7859], ["O", 0.1107, 0.6494, 0.8403], ["Sc", 0.0343, 0.4469, 0.5846], ["O", 0.8981, 0.8445, 0.8885], ["O", 0.3249, 0.1381, 0.9499], ["O", 0.4582, 0.7601, 0.9266], ["Al", 0.9846, 0.4824, 0.7501], ["O", 0.6716, 0.5163, 0.8168], ["O", 0.6795, 0.6742, 0.8844], ["Al", 0.7523, 0.4897, 0.6035], ["O", 0.5086, 0.7063, 0.645], ["Al", 0.8026, 0.4437, 0.8248], ["O", 0.8052, 0.9557, 0.6572], ["O", 0.4335, 0.3922, 0.723], ["Al", 0.8621, 0.8417, 0.6896], ["Al", 0.0713, 0.9281, 0.5949], ["O", 0.1641, 0.983, 0.559], ["O", 0.1562, 0.2607, 0.9012], ["O", 0.8727, 0.6127, 0.9487], ["O", 0.0019, 0.4321, 0.5271], ["O", 0.3784, 0.8823, 0.4866], ["O", 0.0932, 0.6272, 0.6629], ["Al", 0.217, 0.5477, 0.6531], ["O", 0.0739, 0.9958, 0.9137], ["Al", 0.62, 0.8973, 0.8067], ["O", 0.2412, 0.7628, 0.5323], ["O", 0.2672, 0.2953, 0.523], ["O", 0.3234, 0.2483, 0.7924], ["Sc", 0.1419, 0.7189, 0.7122], ["Al", 0.4969, 0.2455, 0.8911], ["O", 0.0738, 0.6061, 0.7549], ["O", 0.2706, 0.5569, 0.9011], ["Sc", 0.1597, 0.8699, 0.885], ["Al", 0.9766, 0.1298, 0.8164], ["Al", 0.5037, 0.0866, 0.5471], ["Al", 0.2793, 0.8873, 0.6496], ["Al", 0.5534, 0.6499, 0.9165], ["Al", 0.1338, 0.6029, 0.9193], ["O", 0.8842, 0.5226, 0.7144], ["O", 0.7205, 0.5774, 0.6478], ["O", 0.0915, 0.2259, 0.6716], ["Al", 0.8906, 0.4636, 0.9257], ["O", 0.4093, 0.9502, 0.9742], ["Al", 0.3611, 0.4486, 0.9193], ["Al", 0.4509, 0.0279, 0.8327], ["Sc", 0.3166, 0.9071, 0.5469], ["O", 0.4785, 0.655, 0.8586], ["O", 0.5351, 0.2329, 0.6593], ["O", 0.2928, 0.3842, 0.9629], ["O", 0.6491, 0.8368, 0.6218], ["O", 0.3023, 0.7937, 0.6935], ["Al", 0.4355, 0.2745, 0.7577], ["O", 0.3117, 0.6372, 0.628], ["O", 0.4936, 0.6518, 0.7241], ["Al", 0.5602, 0.4101, 0.8172], ["Al", 0.0599, 0.7079, 0.7946], ["O", 0.6829, 0.0879, 0.6179], ["Al", 0.5083, 0.8138, 0.6004], ["O", 0.0327, 0.344, 0.7467], ["O", 0.0099, 0.8241, 0.7079], ["O", 0.3203, 0.6519, 0.7763], ["O", 0.7045, 0.9228, 0.9364], ["O", 0.1241, 0.174, 0.8205], ["O", 0.3062, 0.0273, 0.6622], ["Al", 0.0525, 0.5111, 0.8435], ["Sc", 0.3021, 0.5888, 0.8345], ["O", 0.0737, 0.0913, 0.7477], ["Al", 0.3906, 0.6736, 0.6772], ["O", 0.5506, 0.8946, 0.7537], ["Sc", 0.2263, 0.1163, 0.7763], ["Sc", 0.3159, 0.8189, 0.7853], ["Sc", 0.0052, 0.9254, 0.7587], ["O", 0.5809, 0.3623, 0.8698], ["Al", 0.6862, 0.1841, 0.7884], ["Al", 0.6171, 0.6497, 0.8351], ["O", 0.1273, 0.1286, 0.4867], ["Al", 0.8209, 0.0845, 0.7316], ["O", 0.119, 0.5823, 0.9741], ["O", 0.7457, 0.9261, 0.8295], ["O", 0.9088, 0.8791, 0.4889], ["O", 0.7255, 0.8013, 0.5277], ["Sc", 0.778, 0.7627, 0.9268], ["Al", 0.1822, 0.63, 0.5404], ["Al", 0.8355, 0.0568, 0.6118], ["O", 0.4996, 0.8868, 0.8422], ["O", 0.6257, 0.6375, 0.4807], ["O", 0.4377, 0.4821, 0.7992], ["O", 0.368, 0.8617, 0.606], ["O", 0.291, 0.5295, 0.5492], ["Al", 0.0351, 0.7183, 0.6209], ["O", 0.0232, 0.5127, 0.8975], ["O", 0.3212, 0.9235, 0.8949], ["Al", 0.657, 0.7096, 0.6533], ["O", 0.2903, 0.7705, 0.8446], ["Al", 0.6053, 0.3475, 0.5495], ["Al", 0.353, 0.4161, 0.5218], ["O", 0.9277, 0.1942, 0.8635], ["O", 0.1748, 0.4235, 0.6295], ["O", 0.8975, 0.4863, 0.62]]}, "structure_after_r2scan": {"lattice_angstrom": [[11.81, 0.0, 0.0], [0.0, 11.81, 0.0], [0.0, 0.0, 32.087]], "sites_fractional": [["In", 0.0122, 0.9976, 0.4616], ["In", 0.2482, 0.2542, 0.4571], ["In", 0.0178, 0.4945, 0.4674], ["In", 0.2505, 0.7467, 0.4642], ["In", 0.4831, 0.9752, 0.4551], ["In", 0.7384, 0.2479, 0.4574], ["In", 0.5112, 0.5076, 0.4512], ["In", 0.7521, 0.7482, 0.4565], ["P", 0.1203, 0.3747, 0.4131], ["P", 0.3774, 0.1254, 0.4147], ["P", 0.1293, 0.8712, 0.4151], ["P", 0.3738, 0.634, 0.4128], ["P", 0.6303, 0.3748, 0.4084], ["P", 0.8746, 0.1234, 0.4186], ["P", 0.6297, 0.8739, 0.4119], ["P", 0.8845, 0.6163, 0.4188], ["In", 0.9969, 0.2486, 0.3687], ["In", 0.2499, 0.9993, 0.3689], ["In", 0.0013, 0.7483, 0.3699], ["In", 0.2511, 0.5017, 0.3695], ["In", 0.4983, 0.2489, 0.367], ["In", 0.7526, 0.0037, 0.3679], ["In", 0.4999, 0.7505, 0.367], ["In", 0.7577, 0.5054, 0.3676], ["P", 0.125, 0.125, 0.3221], ["P", 0.375, 0.375, 0.3221], ["P", 0.125, 0.625, 0.3221], ["P", 0.375, 0.875, 0.3221], ["P", 0.625, 0.125, 0.3221], ["P", 0.875, 0.375, 0.3221], ["P", 0.625, 0.625, 0.3221], ["P", 0.875, 0.875, 0.3221], ["In", 0.0, 0.0, 0.276], ["In", 0.25, 0.25, 0.276], ["In", 0.0, 0.5, 0.276], ["In", 0.25, 0.75, 0.276], ["In", 0.5, 0.0, 0.276], ["In", 0.75, 0.25, 0.276], ["In", 0.5, 0.5, 0.276], ["In", 0.75, 0.75, 0.276], ["P", 0.125, 0.375, 0.23], ["P", 0.375, 0.125, 0.23], ["P", 0.125, 0.875, 0.23], ["P", 0.375, 0.625, 0.23], ["P", 0.625, 0.375, 0.23], ["P", 0.875, 0.125, 0.23], ["P", 0.625, 0.875, 0.23], ["P", 0.875, 0.625, 0.23], ["In", 0.0, 0.25, 0.184], ["In", 0.25, 0.0, 0.184], ["In", 0.0, 0.75, 0.184], ["In", 0.25, 0.5, 0.184], ["In", 0.5, 0.25, 0.184], ["In", 0.75, 0.0, 0.184], ["In", 0.5, 0.75, 0.184], ["In", 0.75, 0.5, 0.184], ["P", 0.125, 0.125, 0.138], ["P", 0.375, 0.375, 0.138], ["P", 0.125, 0.625, 0.138], ["P", 0.375, 0.875, 0.138], ["P", 0.625, 0.125, 0.138], ["P", 0.875, 0.375, 0.138], ["P", 0.625, 0.625, 0.138], ["P", 0.875, 0.875, 0.138], ["In", 0.0062, 0.9941, 0.0897], ["In", 0.2513, 0.2499, 0.0945], ["In", 0.9916, 0.5075, 0.0947], ["In", 0.25, 0.7514, 0.0882], ["In", 0.5022, 0.998, 0.0928], ["In", 0.7483, 0.2519, 0.0917], ["In", 0.4983, 0.5015, 0.0893], ["In", 0.7504, 0.7486, 0.093], ["P", 0.1148, 0.3737, 0.0539], ["P", 0.3853, 0.1355, 0.049], ["P", 0.1228, 0.8682, 0.0372], ["P", 0.3795, 0.6316, 0.0387], ["P", 0.6307, 0.3816, 0.0428], ["P", 0.8694, 0.1163, 0.0471], ["P", 0.6186, 0.8642, 0.0469], ["P", 0.8752, 0.6289, 0.0461], ["In", 0.9817, 0.2644, 0.0081], ["In", 0.2571, 0.0155, 0.0048], ["In", 0.0023, 0.7095, 0.9868], ["In", 0.2346, 0.4946, 0.0086], ["In", 0.543, 0.2147, 0.0025], ["In", 0.7616, 0.9668, 0.0025], ["In", 0.4909, 0.7861, 0.9885], ["In", 0.7303, 0.5415, 0.9957], ["Al", 0.0059, 0.1999, 0.7164], ["O", 0.3553, 0.0671, 0.5366], ["O", 0.5301, 0.9331, 0.5673], ["Al", 0.4299, 0.3368, 0.6684], ["O", 0.139, 0.8, 0.7717], ["O", 0.9296, 0.3166, 0.9484], ["O", 0.7936, 0.9669, 0.5616], ["O", 0.5413, 0.2003, 0.5688], ["O", 0.2828, 0.5474, 0.7003], ["O", 0.3119, 0.9795, 0.8012], ["O", 0.9223, 0.4679, 0.8052], ["O", 0.6851, 0.3113, 0.5096], ["Al", 0.5836, 0.7343, 0.7391], ["O", 0.7048, 0.549, 0.5596], ["O", 0.4394, 0.0844, 0.8811], ["O", 0.8758, 0.1545, 0.6999], ["O", 0.3755, 0.4039, 0.4677], ["O", 0.5178, 0.272, 0.9416], ["Al", 0.4044, 0.105, 0.6721], ["O", 0.8646, 0.1874, 0.6067], ["Al", 0.6605, 0.9309, 0.5397], ["Al", 0.1853, 0.266, 0.6385], ["O", 0.3538, 0.3123, 0.8831], ["O", 0.4814, 0.4271, 0.5448], ["O", 0.4443, 0.4474, 0.6357], ["O", 0.8384, 0.9225, 0.7335], ["Al", 0.594, 0.3903, 0.9226], ["O", 0.6738, 0.1542, 0.889], ["O", 0.9781, 0.96, 0.822], ["Sc", 0.4202, 0.553, 0.5904], ["Al", 0.2155, 0.2356, 0.9472], ["Al", 0.7037, 0.0529, 0.9274], ["O", 0.8329, 0.1127, 0.7862], ["O", 0.1062, 0.1694, 0.977], ["Al", 0.8617, 0.5629, 0.6642], ["Al", 0.7794, 0.2407, 0.8677], ["O", 0.7203, 0.4271, 0.9449], ["O", 0.8869, 0.7092, 0.6492], ["Al", 0.5354, 0.0201, 0.7345], ["Al", 0.8668, 0.8596, 0.8332], ["O", 0.074, 0.6048, 0.5795], ["Al", 0.3952, 0.7818, 0.8759], ["Al", 0.0, 0.1602, 0.6226], ["O", 0.5285, 0.9913, 0.679], ["Sc", 0.2113, 0.2755, 0.8442], ["Al", 0.6338, 0.6522, 0.5334], ["Al", 0.6188, 0.2116, 0.6178], ["O", 0.5108, 0.6913, 0.5605], ["O", 0.3156, 0.2387, 0.6607], ["O", 0.167, 0.4277, 0.8288], ["O", 0.8151, 0.3885, 0.8761], ["O", 0.6248, 0.665, 0.9639], ["O", 0.9223, 0.7633, 0.7969], ["Sc", 0.1951, 0.1364, 0.5405], ["Al", 0.6474, 0.9536, 0.6488], ["O", 0.4186, 0.1217, 0.7295], ["O", 0.6617, 0.1008, 0.7378], ["Al", 0.925, 0.924, 0.9259], ["O", 0.5967, 0.0327, 0.5047], ["O", 0.6923, 0.751, 0.701], ["Al", 0.3838, 0.5227, 0.7457], ["O", 0.4843, 0.4939, 0.9271], ["O", 0.6162, 0.7214, 0.7929], ["O", 0.1305, 0.8246, 0.629], ["O", 0.1358, 0.6108, 0.4856], ["O", 0.5563, 0.0454, 0.8022], ["O", 0.119, 0.2102, 0.5921], ["O", 0.9689, 0.806, 0.5755], ["O", 0.0979, 0.7353, 0.9218], ["O", 0.738, 0.282, 0.8159], ["O", 0.6512, 0.0969, 0.9768], ["Al", 0.8661, 0.8481, 0.5399], ["Sc", 0.0001, 0.1613, 0.9203], ["O", 0.6678, 0.3467, 0.6003], ["O", 0.8848, 0.8401, 0.9698], ["O", 0.9812, 0.0137, 0.6155], ["Al", 0.3721, 0.0059, 0.9253], ["O", 0.8553, 0.054, 0.9368], ["O", 0.5462, 0.2661, 0.786], ["O", 0.0953, 0.6296, 0.8387], ["Sc", 0.0252, 0.4387, 0.5823], ["O", 0.8815, 0.8271, 0.8869], ["O", 0.3061, 0.1192, 0.9492], ["O", 0.4455, 0.7441, 0.9259], ["Al", 0.9751, 0.4626, 0.7481], ["O", 0.6566, 0.4964, 0.816], ["O", 0.6641, 0.6558, 0.8833], ["Al", 0.7419, 0.4761, 0.6034], ["O", 0.4969, 0.6857, 0.6424], ["Al", 0.788, 0.4234, 0.8233], ["O", 0.7964, 0.9393, 0.6554], ["O", 0.4175, 0.374, 0.7228], ["Al", 0.8546, 0.8276, 0.6878], ["Al", 0.0655, 0.9138, 0.5922], ["O", 0.1592, 0.9713, 0.5571], ["O", 0.1398, 0.2409, 0.9002], ["O", 0.8593, 0.5959, 0.9471], ["O", 0.9977, 0.4244, 0.5245], ["O", 0.3741, 0.8705, 0.485], ["O", 0.081, 0.6129, 0.6614], ["Al", 0.2041, 0.532, 0.6516], ["O", 0.0582, 0.9788, 0.9124], ["Al", 0.6023, 0.8776, 0.8062], ["O", 0.2342, 0.7534, 0.5313], ["O", 0.2622, 0.2857, 0.5219], ["O", 0.3069, 0.2293, 0.7917], ["Sc", 0.1334, 0.7002, 0.7116], ["Al", 0.4815, 0.2277, 0.8906], ["O", 0.0634, 0.5867, 0.7537], ["O", 0.2556, 0.5401, 0.8997], ["Sc", 0.1431, 0.8533, 0.8836], ["Al", 0.9585, 0.1082, 0.8188], ["Al", 0.4976, 0.0745, 0.546], ["Al", 0.2695, 0.8708, 0.648], ["Al", 0.5385, 0.6324, 0.9156], ["Al", 0.1185, 0.5853, 0.9179], ["O", 0.8762, 0.5062, 0.7124], ["O", 0.7114, 0.5636, 0.6475], ["O", 0.0745, 0.208, 0.6676], ["Al", 0.875, 0.4477, 0.9242], ["O", 0.4029, 0.9371, 0.9731], ["Al", 0.3456, 0.4315, 0.9179], ["Al", 0.4334, 0.0093, 0.8323], ["Sc", 0.3125, 0.8953, 0.5453], ["O", 0.4625, 0.6362, 0.8582], ["O", 0.5198, 0.2168, 0.6586], ["O", 0.2782, 0.3688, 0.9617], ["O", 0.6366, 0.822, 0.6219], ["O", 0.2917, 0.7767, 0.6917], ["Al", 0.4192, 0.2556, 0.7573], ["O", 0.2985, 0.6217, 0.6268], ["O", 0.4801, 0.6326, 0.7224], ["Al", 0.5444, 0.3911, 0.8166], ["Al", 0.0463, 0.6887, 0.793], ["O", 0.6735, 0.0751, 0.6186], ["Al", 0.4989, 0.7993, 0.5991], ["O", 0.0262, 0.3257, 0.7431], ["O", 0.0008, 0.8066, 0.7067], ["O", 0.3073, 0.635, 0.7753], ["O", 0.6869, 0.9037, 0.9354], ["O", 0.1045, 0.1553, 0.8188], ["O", 0.2958, 0.0109, 0.6602], ["Al", 0.0377, 0.4915, 0.8421], ["Sc", 0.2865, 0.5695, 0.8331], ["O", 0.0652, 0.0705, 0.7429], ["Al", 0.3789, 0.6554, 0.6756], ["O", 0.533, 0.876, 0.7532], ["Sc", 0.2086, 0.0985, 0.7753], ["Sc", 0.3028, 0.8016, 0.7857], ["Sc", 0.9954, 0.9083, 0.7569], ["O", 0.5653, 0.3443, 0.8692], ["Al", 0.6678, 0.163, 0.7893], ["Al", 0.6008, 0.6293, 0.8343], ["O", 0.1233, 0.121, 0.4843], ["Al", 0.8072, 0.0678, 0.7333], ["O", 0.109, 0.5681, 0.9729], ["O", 0.731, 0.9036, 0.8268], ["O", 0.9013, 0.8729, 0.4881], ["O", 0.7188, 0.7889, 0.527], ["Sc", 0.7621, 0.7454, 0.9263], ["Al", 0.176, 0.6205, 0.539], ["Al", 0.8255, 0.0423, 0.6112], ["O", 0.481, 0.8674, 0.8412], ["O", 0.6217, 0.6282, 0.4797], ["O", 0.4229, 0.4643, 0.7984], ["O", 0.3592, 0.8464, 0.6048], ["O", 0.2838, 0.5197, 0.5481], ["Al", 0.0259, 0.7059, 0.6194], ["O", 0.0089, 0.4947, 0.8961], ["O", 0.3048, 0.9051, 0.8946], ["Al", 0.6447, 0.6941, 0.6529], ["O", 0.2736, 0.7509, 0.8444], ["Al", 0.5964, 0.3356, 0.5502], ["Al", 0.3468, 0.407, 0.521], ["O", 0.9111, 0.1741, 0.8652], ["O", 0.1605, 0.4084, 0.6282], ["O", 0.8881, 0.4753, 0.618]]}, "definitions": "The barrier for holes is the channel's valence edge less the insulator's, and that for electrons is the insulator's conduction edge less the channel's. By our own rule, the glass's valence edge passes over one filled level for every 20 anions, which in oxides usually puts it 0.2 to 0.7 eV under the highest, and with nitrogen can put it further. Its conduction edge passes over up to as many empty levels that are spread over fewer than ten atoms.", "run_times": ["r²SCAN and HSE06 on the channel's crystal in our DFT code (8 atoms): 28 s on 16 vCPUs (AMD EPYC).", "melt, quench and vibrations of the glass with PET-MAD, 6 runs (125 atoms): 2,991 to 3,122 s each on 4 vCPUs (AMD EPYC).", "r²SCAN relaxation of the glass in our DFT code, 6 runs (125 atoms): 108 to 453 s each on 16 vCPUs (AMD EPYC, Intel Xeon).", "levels of the glass in our DFT code, once with HSE06 and twice with dielectric-dependent PBE0, 6 runs (125 atoms): 178 to 411 s each on 16 vCPUs (AMD EPYC, Intel Xeon).", "melt and quench of the insulator on the channel with PET-MAD, 10 runs (265 atoms): 677 to 1,438 s each on 16 vCPUs (AMD EPYC, Intel Xeon).", "r²SCAN relaxation of the stack in our DFT code, 10 runs (265 atoms): 158 to 316 s each on 16 vCPUs (AMD EPYC)."]}